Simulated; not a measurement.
{"kind": "a ferroelectric domain wall in a random alloy", "material": "Al₀.₇₅₀Gd₀.₂₅₀N", "phase": "wurtzite (P6₃mc), whose non-polar parent has flat hexagonal layers. That phase is assumed, and needn't be the stable one, nor switch in practice", "condition": "on its own relaxed lattice", "wall": "180° wall on (11-20), the armchair inversion boundary", "method": "Plane-wave PAW DFT at 0 K, with no applied field and no zero-point energy, in the DFT code, whose builds are named with the runs below. The main method is r²SCAN+rVV10, on whose forces the structures were relaxed. The periodic cell has 240 sites and two walls, and is 25 Å long. It holds one random arrangement (number 1), with the guests spread evenly over the planes, and its lattice is the single domain's, relaxed in the host's shape. The wall's energy is the mean of four walls, from two cells in which the domains have changed places, so that the alloy's local preference for either domain cancels. One wall was then put at four places, 1.6 Å apart, which climbing elastic bands join, with the wall held flat, so that all the rows of atoms in one plane reverse together. A wall that moves row by row meets lower barriers. The learned potential PET-MAD proposed starts and steps. It relaxed 6 shaken copies of each single domain, 11 of each place of the wall and several starting paths for each band, and DFT tried the lowest. A copy of a single domain in which a row had reversed wasn't counted, though in a rich alloy one can be lower. The values in r²SCAN, PBEsol, LDA and HSE06 are single points on the main method's structures, stretched as each one's lattice of the pure host is, which tend to agree better than separate relaxations would. In a rich alloy the pure host's stretch leaves the other methods under stress. The DFT code's energies are on a shifted 2×2×1 k-mesh, at a cutoff of 540 eV (510 in HSE06). Its search for lower electronic states was on for each of those points, which were closed shells, without spin. Gd's 4f shell is held in the core, as in a 3+ ion.", "numerical_checks": "One arrangement in a small cell is only a sample. Along one series of AlScN the wall's energy strayed from a smooth trend by up to about 20%. Barriers hold only for the cell that is named, since in AlN eight lone defects' effects on one changed by 100% of their mean size, on average, in a cell of twice the area.", "series": ["The 180° wall on (11-20), the armchair inversion boundary, in AlN alloyed with Gd, in arrangement 1, changing the share of its Al that is replaced", "The 180° wall on (11-20), the armchair inversion boundary, in AlN with about 25% of its Al replaced, in arrangement 1, changing the guests"], "lab_check": "No measured barrier or binding energy was found, nor any directly measured wall energy, so those are unchecked. The main method met five of six marks on walls' structure and gap, which were set beforehand. At GaN's (10-10) wall one domain's Ga layers lie 7.5 pm along c from the other's N layers, against a measured 8 ± 1 (7% less), and the wall expands by 4.7 pm, against 0 ± 4, which is the miss (1.7% of the planes' spacing; Labat et al., doi:10.1021/acsnano.5b03857). That plane is lower than (11-20), as is seen. The gap there is unchanged within 0.4%, where luminescence suggests a fall of 0.55% (arXiv:1607.04036). That met its mark only barely, so small changes of a gap shouldn't be trusted. In GaN with 31% Sc, the steps between facing columns are 2% larger for the metals, and 15% smaller for N, than those imaged in a film that its authors modelled at that share (arXiv:2312.08645).", "wall_energy_mJ_per_m2": {"r²SCAN+rVV10": 242, "r²SCAN": 233, "PBEsol": 224, "LDA": 236, "HSE06": 228}, "mean_barrier_of_the_three_steps_in_both_directions_mJ_per_m2": {"r²SCAN+rVV10": 182, "r²SCAN": 182, "PBEsol": 167, "LDA": 176, "HSE06": 182}, "agreement": "The methods agree on the sign of the wall's energy, and span 7% of the largest value. The methods agree on the sign of the mean barrier to one step of the wall, and span 8% of the largest value.", "frame": "The wall lies in the xy plane, with the domain A above it and B below, and a step moves it upwards, so that B grows. From the non-polar parent, A's cations are shifted against its anions towards +x, and B's towards −x, and at a 90° wall both towards +z as well. A row is a line of atoms along x.", "steps": [{"band": 1, "cations_in_the_rows_that_reverse": {"Al": 6, "Gd": 2}, "barrier_upwards_and_downwards_eV": {"r²SCAN+rVV10": [0.77, 1.004], "r²SCAN": [0.762, 0.99], "PBEsol": [0.732, 0.936], "LDA": [0.766, 0.973], "HSE06": [0.754, 1.009]}}, {"band": 2, "cations_in_the_rows_that_reverse": {"Al": 6, "Gd": 2}, "barrier_upwards_and_downwards_eV": {"r²SCAN+rVV10": [1.97, 0.896], "r²SCAN": [1.956, 0.896], "PBEsol": [1.796, 0.811], "LDA": [1.875, 0.838], "HSE06": [1.971, 0.879]}}, {"band": 3, "cations_in_the_rows_that_reverse": {"Al": 6, "Gd": 2}, "barrier_upwards_and_downwards_eV": {"r²SCAN+rVV10": [1.088, 2.331], "r²SCAN": [1.099, 2.344], "PBEsol": [1.018, 2.133], "LDA": [1.046, 2.199], "HSE06": [1.092, 2.344]}}], "in_r²SCAN+rVV10": {"lattice_Å": {"a": 3.286, "c": 5.185}, "shift_between_the_domains_as_a_share_of_the_pure_host's": 1.003, "wall's_area_in_the_cell_Å2": 118.0, "pure_host's_wall_energy_mJ_per_m2": 299, "bonds_and_charges": {"about": "An ion's neighbours are the counter-ions within 1.27 times the mean of its three shortest bonds.", "in_a_single_domain": {"Al": {"ions_by_number_of_neighbours": {"4": 89, "5": 1}, "shortest_mean_longest_bond_Å": [1.818, 1.928, 2.353], "least_and_most_Bader_charge": [2.47, 2.5]}, "N": {"least_and_most_Bader_charge": [-2.5, -1.93]}, "Gd": {"ions_by_number_of_neighbours": {"4": 24, "5": 6}, "shortest_mean_longest_bond_Å": [2.154, 2.261, 2.832], "least_and_most_Bader_charge": [1.81, 1.91]}}, "within_2.9_Å_of_the_walls": {"Al": {"ions_by_number_of_neighbours": {"4": 47, "5": 1}, "shortest_mean_longest_bond_Å": [1.805, 1.923, 2.348], "least_and_most_Bader_charge": [2.47, 2.5]}, "N": {"least_and_most_Bader_charge": [-2.51, -1.92]}, "Gd": {"ions_by_number_of_neighbours": {"4": 13, "5": 3}, "shortest_mean_longest_bond_Å": [2.106, 2.265, 2.772], "least_and_most_Bader_charge": [1.8, 1.93]}}}}, "gap_on_the_k-mesh,_which_misses_Γ,_in_a_single_domain_and_with_the_walls_eV": {"r²SCAN+rVV10": [3.26, 3.17], "HSE06": [4.01, 3.92]}, "structure_in_r²SCAN+rVV10": {"about": "The atoms within 2.9 Å of the plane where the domains were joined, in Å.", "cell": [[10.37, 0.0, 0.0], [0.0, 11.383, 0.0], [-0.174, 2.817, 24.655]], "atoms": ["Al -0.238 4.666 -2.514", "Al 2.220 6.474 -2.395", "N 0.337 6.527 -2.497", "N 2.718 4.592 -2.417", "Al -0.356 10.401 -2.434", "Al 2.162 0.886 -2.486", "N 0.292 0.849 -2.592", "N 2.681 10.490 -2.340", "Gd 5.036 4.810 -2.366", "Al 7.687 6.462 -2.370", "N 5.868 6.881 -2.018", "N 8.187 4.666 -2.577", "Gd 4.922 10.437 -2.636", "Al 7.660 1.007 -2.637", "N 5.785 1.035 -2.721", "N 8.117 10.543 -2.547", "Al -0.051 1.871 -0.982", "Al 2.087 3.740 -0.825", "N 0.215 3.767 -0.891", "N 2.423 1.861 -0.854", "Al -0.059 7.468 -0.852", "Al 2.279 9.388 -0.864", "N 0.258 9.385 -0.921", "N 2.632 7.479 -0.850", "Gd 4.764 1.940 -0.987", "Al 7.822 3.722 -0.903", "N 5.931 3.762 -0.670", "N 8.361 1.969 -1.191", "Al 4.602 7.581 -0.763", "Gd 7.360 9.066 -0.993", "N 5.051 9.328 -0.714", "N 8.478 7.160 -0.880", "Al 0.432 10.275 0.766", "Al 2.663 0.782 0.783", "N 0.090 0.827 0.813", "N 2.328 10.257 0.826", "Al 0.219 4.627 0.862", "Al 2.729 6.527 0.868", "N 0.024 6.530 0.895", "N 2.260 4.654 0.851", "Al 5.281 10.295 0.827", "Gd 8.184 0.910 0.739", "N 4.600 0.606 0.726", "N 7.161 10.390 0.760", "Gd 5.874 4.984 1.161", "Al 8.485 6.383 0.764", "N 4.575 6.753 0.858", "N 8.243 4.518 0.839", "Al 0.491 7.487 2.435", "Al 2.971 9.430 2.414", "N -0.264 9.213 2.157", "N 2.375 7.564 2.529", "Al 0.463 1.879 2.469", "Al 2.856 3.734 2.423", "N -0.104 3.702 2.534", "N 2.390 1.839 2.397", "Al 5.300 7.521 2.355", "Gd 7.850 9.265 2.401", "N 4.977 9.413 2.554", "N 7.210 7.109 2.007", "Gd 5.398 1.731 2.471", "Al 8.363 3.615 2.548", "N 4.704 3.771 2.621", "N 7.639 1.921 2.640"]}, "run_times": ["r²SCAN+rVV10 relaxation of the unit cell, with starts or steps proposed by the learned potential PET-MAD, and its Berry phases (4 atoms): 26 s on 8 vCPUs (AMD EPYC).", "r²SCAN+rVV10 relaxations and elastic bands of a clean wall in the DFT code, with starts or steps proposed by the learned potential PET-MAD (60 atoms): 322 s on 8 vCPUs (AMD EPYC).", "r²SCAN+rVV10 single points, with a search for lower electronic states (60 atoms): 61 s on 8 vCPUs (AMD EPYC).", "r²SCAN+rVV10 relaxations of the alloy's two single domains, in the DFT code, with starts or steps proposed by the learned potential PET-MAD (240 atoms): 712 s on 16 vCPUs (Intel Xeon).", "r²SCAN+rVV10 relaxations of the alloy with the wall at one place, in the DFT code, with starts or steps proposed by the learned potential PET-MAD, 5 runs (240 atoms): 432 to 587 s each on 16 vCPUs (AMD EPYC, Intel Xeon).", "r²SCAN+rVV10 elastic bands of one step of the wall, in the DFT code, with starts or steps proposed by the learned potential PET-MAD, 3 runs (240 atoms): 2,231 to 2,817 s each on 16 vCPUs (AMD EPYC, Intel Xeon).", "r²SCAN+rVV10 single points, with a search for lower electronic states (240 atoms): 1,469 s on 16 vCPUs (AMD EPYC).", "r²SCAN relaxation of the unit cell, with starts or steps proposed by the learned potential PET-MAD, and its Berry phases (4 atoms): 22 s on 8 vCPUs (AMD EPYC).", "r²SCAN single points, with a search for lower electronic states (240 atoms): 1,976 s on 16 vCPUs (Intel Xeon).", "PBEsol relaxation of the unit cell, with starts or steps proposed by the learned potential PET-MAD, and its Berry phases (4 atoms): 20 s on 8 vCPUs (AMD EPYC).", "PBEsol single points, with a search for lower electronic states (240 atoms): 2,547 s on 16 vCPUs (Intel Xeon).", "LDA relaxation of the unit cell, with starts or steps proposed by the learned potential PET-MAD, and its Berry phases (4 atoms): 17 s on 8 vCPUs (AMD EPYC).", "LDA single points, with a search for lower electronic states (240 atoms): 1,741 s on 16 vCPUs (Intel Xeon).", "HSE06 relaxation of the unit cell, with starts or steps proposed by the learned potential PET-MAD (4 atoms): 19 s on 8 vCPUs (AMD EPYC).", "HSE06 single points, with a search for lower electronic states (240 atoms): 210 s on one H100."]}